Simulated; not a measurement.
{"formula": "SrYRh2In4", "space_group": "Amm2", "property": "relaxed structure and formation energy", "method": {"name": "r²SCAN", "program": "dft", "known_error": "On alloys and other crystals with few anions or none in our tests, it missed measured formation enthalpies by 0.05 eV per atom and volumes by 1.5% on average. Its competing phases and elements may have used any of our builds. Put on one zero, their energies agreed within 0.13 meV per atom in nine of ten, but about one magnetic run in fifty ended in another state."}, "notes": ["A learned potential took the relaxation's first steps, and DFT finished it. No distortion of lower symmetry was looked for, except any that an order of spins or orbitals brings, so the crystal may be unstable against one.", "The hull is built from a list of measured and predicted phases of these elements, in the same method. Most of those were relaxed by a learned potential and then loosely by DFT, which in a few left the potential's cell as it was.", "In our tests the cohesive energies of 22 transition metals missed by 0.4 eV per atom on average, and a compound carries its elements' errors in proportion.", "The states at the Fermi level are averaged over about 0.1 eV.", "A label such as Rh1 counts that element's sites, in the structure's order.", "Our list of phases has no other structure of this formula, so none was compared."], "structure": {"cell": {"a": 7.888, "b": 4.423, "c": 10.37}, "sites": [["Sr", "2a", 0, 0, 0], ["Y", "2b", 0.5, 0, 0.129], ["Rh", "2a", 0, 0, 0.2789], ["Rh", "2b", 0.5, 0, 0.8506], ["In", "4c", 0.2014, 0, 0.7133], ["In", "4c", 0.3057, 0, 0.4153]], "relaxed_in": "r²SCAN", "before_relaxation": {"source": "a calculated one from the Open Quantum Materials Database", "space_group": "Amm2", "cell": {"a": 7.981, "b": 4.428, "c": 10.389}, "sites": [["Sr", "2a", 0, 0, 0], ["Y", "2b", 0.5, 0, 0.1313], ["Rh", "2a", 0, 0, 0.2812], ["Rh", "2b", 0.5, 0, 0.8503], ["In", "4c", 0.2025, 0, 0.7121], ["In", "4c", 0.3059, 0, 0.4184]]}}, "values": {"formation_energy_eV_per_atom": -0.645, "energy_above_hull_meV_per_atom": 42, "cohesive_energy_eV_per_atom": 3.94, "band_gap_eV": 0.0, "states_at_fermi_level_per_eV_per_atom": 0.49, "unenhanced_sommerfeld_coefficient_mJ_per_K2_per_mol_of_atoms": 1.17, "density_g_per_cm3": 7.72, "volume_Å3_per_atom": 22.61, "magnetic_order": "none", "dimensions_of_bonding": 3, "is_polar": true, "nearest_neighbours_Å": {"Rh–In": 2.75, "Sr–Rh": 2.89, "Y–Rh": 2.89}, "neighbours": {"Sr": "3 Rh (1 at 2.89 and 2 at 3.19 Å) and 10 In (2 at 3.37, 4 at 3.39 and 4 at 3.51 Å)", "Y": "3 Rh (1 at 2.89 and 2 at 3.19 Å) and 10 In (2 at 3.34, 4 at 3.35 and 4 at 3.49 Å)", "Rh1": "6 In (2 at 2.80 and 4 at 2.81 Å) and 3 Sr (1 at 2.89 and 2 at 3.19 Å)", "Rh2": "6 In (2 at 2.75 and 4 at 2.77 Å) and 3 Y (1 at 2.89 and 2 at 3.19 Å)", "In1": "3 Rh (1 at 2.75 and 2 at 2.81 Å), 4 In (2 at 3.15, 1 at 3.18 and 1 at 3.20 Å), 2 Y at 3.35 Å and 3 Sr (1 at 3.37 and 2 at 3.51 Å)", "In2": "3 Rh (2 at 2.77 and 1 at 2.80 Å), 4 In (1 at 3.07, 2 at 3.15 and 1 at 3.20 Å), 3 Y (1 at 3.34 and 2 at 3.49 Å) and 2 Sr at 3.39 Å"}, "lowest_mixture_of_other_formulas": [{"formula": "SrIn2", "space_group": "P6_3/mmc", "share_of_atoms": 0.375, "formation_energy_eV_per_atom": -0.621, "structure_is_from": "the Materials Project"}, {"formula": "YRh4In3", "space_group": "P4/mmm", "share_of_atoms": 0.25, "formation_energy_eV_per_atom": -0.684, "structure_is_by_analogy": true}, {"formula": "YRhIn2", "space_group": "Cmcm", "share_of_atoms": 0.25, "formation_energy_eV_per_atom": -0.726, "structure_is_by_analogy": true}, {"formula": "YRh2In", "space_group": "Fm-3m", "share_of_atoms": 0.125, "formation_energy_eV_per_atom": -0.81, "structure_is_from": "the Materials Project"}], "energy_above_that_mixture_meV_per_atom": 42}, "notes_on_the_results": {"notes": ["The formation energy is relative to fcc Sr (ferromagnetic in r²SCAN, unlike the real metal; the moments lower that metal by about 8 meV per Sr atom), hcp Y (ferromagnetic in r²SCAN, unlike the real metal; the moments lower that metal by about 40 meV per Y atom), fcc Rh and tetragonal In.", "No lower state came from starting with parallel spins."]}, "run_times": {"relaxation_and_ground_state": ["The learned potential PET-MAD, first guess at the structure, which DFT may not use (8 atoms): 14 s on 4 vCPUs (AMD EPYC).", "r²SCAN single point, 5 runs (8 atoms): from 21 s (72 k-points, spin-polarised) to 41 s (240 k-points, spin-polarised, light settings) on 4 vCPUs, summing to 2.5 min.", "r²SCAN relaxation, 2 runs (8 atoms): 8 s (240 k-points, 5 steps) and 26 s (450 k-points, 6 steps) on 16 vCPUs (AMD EPYC).", "r²SCAN single point with band energies (8 atoms, 240 k-points, bands at 244 k-points): 24 s on 16 vCPUs (AMD EPYC).", "Together these used 26 vCPU-minutes."]}}